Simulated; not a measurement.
{"property": "capture of carriers at a defect's level", "host": "rutile TiO₂", "formula": "TiO2", "space_group": "P4_2/mnm", "defect": "Re on a site of Ti", "symbol": "Re_Ti", "level": "(0/-1)", "series": ["Capture at the levels of Re_Ti in rutile TiO₂", "Capture at the (0/-1) level of Re_Ti in rutile TiO₂, alone and with a neighbouring defect", "Capture at the (0/-1) level of defects on a site of Ti in rutile TiO₂", "Capture at the (0/-1) level of Re on a cation's site, in several hosts"], "method": "Every value is calculated by DFT, and not measured, in our plane-wave PAW DFT code. Each is under its method's name: the screened hybrid HSE06; DD-r²SCAN, which is r²SCAN with a share of 1/ε∞ = 0.143 of unscreened exact exchange; the middle-range hybrid HISS; or plain r²SCAN, whose gap is too narrow. The cell has 144 sites, on r²SCAN's lattice, with one mean-value k-point and smooth cutoffs centred on 510 eV (HSE06 and HISS) and 540 eV (DD-r²SCAN and r²SCAN). Each charge's start came from a search of many sites, shapes and spins in r²SCAN and HSE06. HSE06 relaxed those starts. To find two states that a downhill path joins, one charge's structure is then given the other charge and relaxed. Each method relaxed both states at those spins, and followed each along the line through the minima, with closed shells kept unpolarised. Lower electronic states were searched for at both minima's structures, and not at the other points. The points take a looser SCF tolerance than the default, which moved a test's energy by under 0.2 meV. Where the carrier leaves its orbital on the defect, the difference of the two curves is extended as a straight line. Levels have Kumagai and Oba's correction (Phys. Rev. B 89, 195205), and count from that method's own band edges. The ions beyond the cell are added, as a second vibration that a point charge displaces, to the relaxation energies, Huang–Rhys factors, light, barriers and cross-sections. Cross-sections follow Alkauskas, Yan and Van de Walle (Phys. Rev. B 90, 075202), on each method's anharmonic curves. All take HSE06's electron–phonon coupling with the bands within 26 meV of the edge, uncorrected for the cell's charge, and a point charge's Sommerfeld factor at HSE06's harmonic mean mass. That analysis is by our own code. There is no spin–orbit coupling, dispersion term, vibrational entropy or narrowing of the gap by vibrations.", "lab_check": {"result": "This kind missed most of the marks that were set before it was compared with measurements. Only its levels passed. The figures are HSE06's, mostly for Si, Ge and GaN, and no gate oxide or silicon nitride was checked.", "levels": "Passed in HSE06 and DD-r²SCAN, and missed in the other two. 55 of 57 were found, and missed by 0.13 eV on average (10% of the gap), and by up to 0.67. DD-r²SCAN's missed by 0.13, HISS's by 0.18 and r²SCAN's by 0.28. Differences within a host missed by 0.14 eV, which is 90% of their mean size, though those over 0.2 eV had the right sign in 93% of pairs. The only three in oxides (Ga₂O₃ and ZnO) were all about 0.4 eV too shallow (34 to 71% of their depth). HSE06's gaps of GaN and AlN are 8% too narrow, and the other hybrids' 5 to 16% too wide. Oxides' gaps may be further off.", "relaxation_energies": "Missed. 20 were too large by 0.17 eV on average (53% of the measured mean), as an offset and not a factor, and the other hybrids' were larger still. In GaN about 0.07 eV of that comes from how the measured ones are defined. Changes within a host were good to 28%, and those over 0.1 eV had the right sign in 96% of pairs. Ten phonon energies were 37% too low, largely as they leave out the ions beyond the cell.", "light": "Missed. All 16 energies were too low, by 0.45 eV on average (17%; DD-r²SCAN's missed by 12% and HISS's by 11%) and by up to 1.3 in ZnO, though changes over 0.2 eV within a host all had the right sign. Ten widths in GaN were within 11% on average, but their order was unreliable.", "cross_sections": "Missed badly. 30 of 44 got a value. The 16 that release under three times their relaxation energy were off by a median factor of 10, and by up to 10⁵. The other 14 were off by a median factor of about 6,000, and by up to 10¹⁰ or more, nearly all too low, as were all 7 at attractive centres.", "barriers": "Missed. The cross-sections' own had a value for only 11, which missed by 0.02 eV on average, or as much as their size. Of the 16 classical barriers on the curves, 8 were under 0.1 eV, and the rest were 0.12 to 2.3 eV. So a high barrier or a small cross-section here doesn't show that the real capture is slow."}, "known_error": "A random sample, of 69 levels of 25 defects, was repeated in HSE06 in a cell about twice as large, at one k-point. In gaps over 2 eV the levels moved by 0.3% of the gap on average, the relaxation energies by 1.5% of their mean and the barriers by 5% of theirs. In narrower gaps those were 1.3%, 7% and 27%, the last mostly in a few cases. Cross-sections typically moved under twofold, but at worst by over 10⁵ (in Ge). By the later, fuller set of those repeats, about one in nine distances between the minima, and one in seven Huang–Rhys factors, moved by 10% or more. Searching 26 crossings in all coordinates changed their barriers by about 20% of their mean, and lowered 5 by over 0.1 eV. In a small cell, VASP's HSE06 repeated 172 sums of the two relaxation energies to 0.3% of their mean in the wider gaps, and to 0.5% in the narrower. In one more it ended in another electronic state, and was 55% higher. A barrier that rests on an extended curve is rough. Searching 47 defects again, with three times the random moves, found a state that was over 0.1 eV lower at 5 of their 154 stable charges (3%), all in oxides.", "definitions": "Q is the mass-weighted distance along the straight line from the higher charge's minimum (x = 0) to the lower's (x = 1). A charge's relaxation energy is its energy at the other's structure above its own minimum. Its phonon energy is from the cell's curvature along Q about that minimum, and its Huang–Rhys factor counts the phonons in its relaxation. A barrier on the curves is the least classical energy at which the two states meet, with the carrier at its band's edge. Tunnelling or a crossing off the line can make a real activation energy far lower, and a repulsive centre's field adds to it. Marcus's is (released − λ)²/4λ, for the mean relaxation energy λ, where the two are within twofold. A capture is inverted if it releases more than the final charge's relaxation energy. Light's energies are vertical ones, between the level and that band's edge. They're given where they lie in the gap and both charges keep the carrier on the defect, and don't show that it glows. A width is at half height, for a Gaussian. It takes one vibration along the line for all those in the cell, and so is narrower than they would give wherever soft and stiff ones both take part. A cross-section is for direct capture by many phonons alone, into one final structure, and is the coefficient over √(3kT/m), with the density-of-states mass. It leaves out capture through excited or hydrogen-like states, other vibrations, Auger capture and light, so a real one can be far larger. The carrier is taken to be in its band, though many oxides trap holes by themselves. A host's atom between the sites, with an empty site beside it, has sometimes just swung aside by about 1 Å, with its bonds whole. A small v is a vacancy.", "notes_with_values_in_HSE06_unless_they_name_another_method": ["This host has a very soft polar vibration, so its values depend more than most on the cell and the lattice.", "In this host HSE06 traps a hole with no defect, about 0.23 eV from its band's edge, and an electron about 0.21 eV from its own. So a defect binds one only by as much as its level is deeper than that.", "Some of these results are doubtful; see the notes after them."], "band_gap_eV": {"HSE06": 3.42, "DD-r²SCAN": 3.47, "HISS": 4.16, "r²SCAN": 2.22}, "level_above_valence_band_eV": {"HSE06": 3.12, "DD-r²SCAN": 3.15, "HISS": 3.4}, "distance_between_the_minima_u½Å": {"HSE06": 1.82, "DD-r²SCAN": 1.76, "HISS": 1.35}, "longest_move_of_an_atom_Å": {"HSE06": 0.1, "DD-r²SCAN": 0.08, "HISS": 0.11}, "part_of_each_relaxation_energy_from_ions_beyond_the_cell_eV": 0.26, "states": [{"charge": 0, "net_spin_μB": 3, "structure_in_HSE06": "One Re lies on a 6-fold site of Ti, with 6 O at 2.00 Å.", "relaxation_energy_eV": {"HSE06": 0.89, "DD-r²SCAN": 0.8, "HISS": 1.09}, "phonon_energy_meV": {"HSE06": 41, "DD-r²SCAN": 40, "HISS": 64}, "Huang_Rhys_factor": {"HSE06": 18.0, "DD-r²SCAN": 17.0, "HISS": 16.0}}, {"charge": -1, "net_spin_μB": 4, "structure_in_HSE06": "One Re lies on a 6-fold site of Ti, with 6 O at 1.97 to 2.01 Å.", "relaxation_is_a_rough_one_from_an_extended_curve_in": "HSE06, DD-r²SCAN and HISS", "relaxation_energy_eV": {"HSE06": 0.76, "DD-r²SCAN": 0.61, "HISS": 1.05}, "phonon_energy_meV": {"HSE06": 38, "DD-r²SCAN": 34, "HISS": 60}, "Huang_Rhys_factor": {"HSE06": 16.0, "DD-r²SCAN": 13.0, "HISS": 16.0}}], "electron_capture": {"reaction": "Re_Ti(0) + e⁻ → Re_Ti(-1)", "centre": "neutral", "energy_released_eV": {"HSE06": 0.3, "DD-r²SCAN": 0.33, "HISS": 0.76}, "barrier_rests_on_an_extended_curve_in": "HSE06, DD-r²SCAN and HISS", "barrier_on_the_curves_eV": {"HSE06": 0.08, "DD-r²SCAN": 0.04, "HISS": 0.02}, "Marcus's_barrier_eV": {"HSE06": 0.08, "DD-r²SCAN": 0.05, "HISS": 0.02}, "absorbed_light_that_frees_the_carrier_eV": {"HSE06": 1.2, "DD-r²SCAN": 1.13, "HISS": 1.85}, "direct_multiphonon_cross_section_at_300_K_cm²": {"HSE06": 2.5e-16, "DD-r²SCAN": 1.2e-15, "HISS": 7.9e-16}, "its_range_among_the_hybrids_in_decades": 0.7, "in_HSE06": {"coupling_eV_per_u½Å": 0.023, "coupling_taken_at": "Re_Ti(-1)", "Sommerfeld_factor_at_300_K": 1.0, "coefficient_at_300_K_cm³_per_s": 3.1e-09, "cross_section_cm²": {"150 K": 2.2e-16, "450 K": 2.9e-16}, "its_activation_energy_near_300_K_eV": 0.01}}, "hole_capture": {"reaction": "Re_Ti(-1) + h⁺ → Re_Ti(0)", "centre": "attractive", "energy_released_eV": {"HSE06": 3.12, "DD-r²SCAN": 3.15, "HISS": 3.4}, "barrier_rests_on_an_extended_curve_in": "HSE06, DD-r²SCAN and HISS", "Marcus's_barrier_eV": {"HSE06": 1.58, "DD-r²SCAN": 2.11, "HISS": 1.26}, "emitted_light_eV": {"HSE06": 2.22, "DD-r²SCAN": 2.34, "HISS": 2.31}, "its_width_at_0_K_eV": {"HSE06": 0.53, "DD-r²SCAN": 0.51, "HISS": 0.64}, "doubts_on_the_cross_section": "In HSE06 the capture releases over three times its relaxation energy, where one vibration gives far too little, and other routes usually take over. The coupling along the line is very weak, as it is where symmetry forbids it, so other vibrations, or a band just past the edge, may carry the capture. An attractive centre often captures much faster through its hydrogen-like states.", "direct_multiphonon_cross_section_at_300_K_cm²": {"HSE06": "under 1e-24", "DD-r²SCAN": "under 1e-24", "HISS": "under 1e-24"}, "in_HSE06": {"coupling_eV_per_u½Å": 0.0003, "coupling_taken_at": "Re_Ti(-1)", "Sommerfeld_factor_at_300_K": 1.3}}, "agreement_between_methods": {"the_level_lies": {"in the gap's upper half": "HSE06, DD-r²SCAN and HISS"}, "the_lower_barrier_on_the_curves_is": {"the electron's": "HSE06, DD-r²SCAN and HISS"}, "the_electron's_capture_is": {"not inverted": "HSE06, DD-r²SCAN and HISS"}, "the_hole's_capture_is": {"inverted": "HSE06, DD-r²SCAN and HISS"}, "range_of_λ_among_the_hybrids_as_percent_of_its_mean": 42}, "atoms_in_HSE06": {"orbital_that_takes_the_carrier": "By Löwdin's projections at x = 0.5 and one k-point, which can make like atoms differ, it has 56% on Ti3 (mostly d), 9% on Ti2 (mostly d) and 8% on Ti4 (mostly d), and 10% on the half of the atoms that is furthest from the defect.", "bonds_and_near_distances_that_change_most_Å_from_0_to_-1": ["O9–Ti3 1.910 → 2.030", "O10–Ti5 2.037 → 1.932", "Ti3–O10 1.931 → 2.035", "Ti4–O11 1.912 → 2.007", "Ti4–O8 1.970 → 1.878", "O7–Ti2 1.930 → 2.021"], "columns": "atom | place at x = 0, in Å from the defect's middle | move to x = 1, in Å | moments at x = 0 and 1, in μB | Bader charges likewise", "nearest_atoms": ["Re1 | 0.00 0.00 0.00 | -0.01 -0.01 0.01 | 2.16 2.17 | 2.42 2.41", "O1 | 1.41 1.41 0.00 | -0.03 -0.03 0.08 | 0.06 0.07 | -1.21 -1.21", "O2 | -1.41 -1.41 0.00 | -0.01 -0.01 0.00 | 0.06 0.06 | -1.21 -1.22", "O3 | 0.91 -0.91 1.53 | -0.01 -0.01 0.01 | 0.08 0.08 | -1.21 -1.21", "O4 | -0.92 0.91 1.53 | -0.01 -0.01 0.01 | 0.08 0.08 | -1.21 -1.21", "O5 | -0.92 0.91 -1.53 | 0.01 0.00 0.01 | 0.08 0.08 | -1.21 -1.22", "O6 | 0.91 -0.91 -1.53 | 0.00 0.00 0.01 | 0.08 0.08 | -1.21 -1.22", "O7 | 1.40 1.41 2.95 | 0.00 0.00 0.03 | 0.00 0.00 | -1.23 -1.24", "O8 | 1.40 1.41 -2.95 | -0.03 -0.03 -0.07 | 0.00 0.01 | -1.23 -1.23", "Ti1 | -2.32 -2.27 -1.48 | 0.00 -0.04 0.01 | 0.03 0.04 | 2.45 2.45", "Ti2 | 2.31 2.30 1.50 | 0.01 0.01 -0.08 | 0.03 0.11 | 2.46 2.42", "Ti3 | 2.31 2.34 -1.47 | -0.01 -0.03 -0.01 | 0.03 0.74 | 2.45 2.16", "O9 | 3.19 3.19 0.00 | 0.04 0.04 0.08 | 0.00 0.01 | -1.23 -1.23", "O10 | 3.19 3.19 -2.96 | 0.04 0.04 -0.07 | 0.00 0.01 | -1.23 -1.23", "Ti4 | 2.34 2.32 -4.42 | -0.04 -0.02 0.06 | 0.00 0.06 | 2.46 2.43", "Ti5 | 4.64 4.62 -2.94 | -0.04 -0.04 0.00 | 0.00 0.02 | 2.46 2.45", "O11 | 3.19 3.19 -5.90 | 0.01 0.01 -0.02 | 0.00 0.00 | -1.23 -1.24"]}, "curves_in_HSE06": {"columns": "x | Q in u½Å | the cell's energy in eV above its own minimum, of Re_Ti(0) | of Re_Ti(-1). Brackets mark a point that the curve leaves out, as one charge's electrons are changing their state there or before it, and a dash one that wasn't obtained.", "points": ["-1.80 | -3.27 | 2.625 | (2.734)", "-1.36 | -2.47 | 1.420 | (1.583)", "-0.92 | -1.66 | 0.617 | (0.831)", "-0.46 | -0.84 | 0.150 | (0.408)", "0.00 | 0.00 | 0.000 | (0.266)", "0.25 | 0.45 | 0.042 | (0.231)", "0.50 | 0.91 | 0.164 | 0.126", "0.75 | 1.36 | 0.362 | 0.034", "1.00 | 1.82 | 0.635 | 0.000", "1.51 | 2.75 | 1.415 | 0.159", "1.99 | 3.62 | (2.136) | 0.610", "2.49 | 4.52 | – | 1.408", "3.00 | 5.45 | – | 2.609"]}, "host_crystal": {"primitive_cell_Å": ["0.0000 0.0000 2.9532", "4.5962 0.0000 0.0000", "0.0000 4.5962 0.0000"], "supercell_matrix": [[3, 0, 2], [-3, 2, 0], [-3, 0, 2]], "nearest_image_Å": 12.8, "means_over_directions_in_r²SCAN": {"optical_permittivity": 7.0, "static_permittivity": 562.0, "mean_longitudinal_optical_phonon_meV": 95}, "masses_of_one_band_and_valley_in_HSE06": {"electron": {"density_of_states": 0.89, "harmonic_mean": 0.84}, "hole": {"density_of_states": 2.6, "harmonic_mean": 2.6}}}, "notes_on_the_results": {"notes_with_values_in_HSE06_unless_they_name_another_method": ["In the search for starts Re_Ti(-1) had another spin within 0.1 eV, so its spin is undecided.", "In r²SCAN a carrier spread over the cell on relaxing, so there are no values."]}, "run_times": ["HSE06 relaxation and search for lower electronic states in our DFT code, 3 runs (144 atoms): 50 to 72 s each on one H100.", "HSE06 in our DFT code: both charges' relaxations, the points of both curves, and the searches for lower electronic states (144 atoms): 277 s on one H100.", "HSE06 relaxation of the perfect supercell, and band edges in the primitive cell, in our DFT code (144 atoms): 18 s on one H200.", "HSE06 electron–phonon couplings with the band edges in our DFT code (144 atoms): 94 s on one H100.", "DD-r²SCAN in our DFT code: both charges' relaxations, the points of both curves, and the searches for lower electronic states (144 atoms): 289 s on one H100.", "DD-r²SCAN relaxation of the perfect supercell, and band edges in the primitive cell, in our DFT code (144 atoms): 30 s on one H200.", "HISS in our DFT code: both charges' relaxations, the points of both curves, and the searches for lower electronic states (144 atoms): 347 s on one H100.", "HISS relaxation of the perfect supercell, and band edges in the primitive cell, in our DFT code (144 atoms): 29 s on one H100.", "r²SCAN in our DFT code: both charges' relaxations, the points of both curves, and the searches for lower electronic states (144 atoms): 1,153 s on 32 vCPUs (AMD EPYC 9755).", "r²SCAN relaxation of the perfect supercell, and band edges in the primitive cell, in our DFT code (144 atoms): 14 s on 32 vCPUs (AMD EPYC)."]}